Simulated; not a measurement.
{"formula": "Sr3Al2As4", "space_group": "C2/c", "property": "point defect", "of": {"defect": "Tm on Sr's site", "site": ["Sr", "4e", 0, 0.0982, 0.25]}, "method": {"name": "r²SCAN+rVV10 supercell at one k-point, searched from several starting structures in PBEsol, corrected for its size, and set against HSE06's band edges, with the 4f electrons of Tm held in the core, as many as Tm³⁺ has", "program": "VASP 6.6.1, with our DFT code for the band edges and the permittivity, and pydefect 0.10.1 for the correction", "known_error": "This sort of defect wasn't checked systematically, but donors' levels deeper than 0.1 eV were 0.4 eV from measured ones on average, and anion vacancies' 0.6 eV; any level at which the 4f shell of Tm gains or loses an electron is missing, and so is any charge that needs one; formation energies were 0.5 eV off for Schottky and Frenkel pairs, nearly all in halides, and a like calculation of neutral oxygen vacancies was 0.8 eV off."}, "notes": ["Charges from +1 to −1 were calculated, in a supercell of 54 atoms whose images lie 10.4 Å apart. There, at one mean-value k-point, away from Γ, VASP relaxed eleven defect structures with PBEsol, and then, with r²SCAN+rVV10, the best at each charge that the defect held. A relaxation stops, often at its first step in the second functional, once it is predicted to gain under 4 meV more in the first or 8 meV in the second, and that gain is counted. One that runs out of steps may have up to 50 meV left. The size correction (after Kumagai and Oba) uses a static permittivity of 13.6 to 17.4 by axis. Of two sites it is on the one that is lowest at a charge of +1, by 0.67 eV in PBEsol. Its other charges were started only there, and on another site its levels may differ.", "Only the nearest neighbours are listed, so longer bonds may be left out.", "The remaining notes are on the crystal's structure and ground state.", "The gap in r²SCAN+rVV10 is typically 20 to 30% too narrow, by our tests."], "caution": "Some of these results are doubtful; see the notes after them.", "values": {"host_band_gap_eV": 1.78, "stable_charges": [1, 0], "transition_levels": [{"charges": "+1/0", "above_valence_band_eV": 1.74, "below_conduction_band_eV": 0.04, "kind": "shallow donor"}], "formation_energy_with_fermi_level_at_valence_band_top_eV": {"+1": -0.19, "0": 1.55}, "formation_energy_with_fermi_level_in_mid_gap_eV": 0.7, "growth_for_these_energies": {"favours_the_defect": "most", "chemical_potentials_from_elements_at_0_K_eV": {"Tm": -2.4, "Sr": -1.89}, "in_equilibrium_with": ["elemental Al", "solid AlAs from the Materials Project", "solid TmAs from the Materials Project"]}}, "structure": {"cell": {"a": 13.5, "b": 10.442, "c": 6.806, "beta": 90.48}, "sites": [["Sr", "4e", 0, 0.0982, 0.25], ["Sr", "8f", 0.1221, 0.3704, 0.5381], ["Al", "8f", 0.205, 0.1234, 0.9189], ["As", "8f", 0.116, 0.3245, 0.0245], ["As", "8f", 0.159, 0.0822, 0.5741]], "relaxed_in": "r²SCAN+rVV10", "starting_structure": "a calculated one from the Materials Project"}, "ground_state": {"method": "r²SCAN+rVV10", "program": "our DFT code", "energy_above_hull_meV_per_atom": 0, "magnetic_order": "none"}, "notes_on_the_results": {"notes": ["Aligned by the mean electrostatic potential, HSE06's valence-band top lies 0.19 eV below r²SCAN+rVV10's, and its conduction-band bottom 0.12 eV above r²SCAN+rVV10's, whose gap is 1.46 eV with the supercell's settings. Unless it is said below, a deep level stays put while those edges move, so its depth changes by that edge's shift.", "The level (+1/0) is shallow: no deeper state of its electron was found by a search that began in PBEsol, and a hydrogen-like model with a calculated band mass of 0.66 free-electron masses binds it by roughly 0.04 eV.", "At a charge of +1, it has 6 As at 2.90 to 3.08 Å and 2 Al at 3.53 to 3.57 Å, where Sr had 6 As at 3.07 to 3.23 Å and 2 Al at 3.59 Å.", "The 4f electrons of Tm are held in the core, so any band edge, level or trapping that they would bring is left out. At a charge of −1 the extra electrons spread widely from each of the search's usual starting structures that settled in PBEsol, whose conduction band lies too low. So four distorted starting structures were relaxed again at a k-point where that band lies 0.19 eV higher. None gave a settled structure with those electrons localised in the gap. A DX centre isn't ruled out.", "With the Fermi level at the valence-band top, the formation energy is 3.68 eV at a charge of −1. By these runs that charge is never stable, and in a larger cell the defect may not keep it.", "With the Fermi level less than 0.19 eV above the valence-band top its energy is below zero, so it would form until it had pushed the Fermi level back."]}, "run_times": {"this_property": ["Our DFT code, r²SCAN single point (18 atoms, 24 k-points): 7 s on 4 vCPUs (AMD EPYC).", "Our DFT code, r²SCAN single point (18 atoms, 90 k-points): 14 s on 16 vCPUs (AMD EPYC).", "Our DFT code, r²SCAN single point with band energies (18 atoms, 24 k-points, bands at 64 k-points): 16 s on 16 vCPUs (AMD EPYC).", "Our DFT code, r²SCAN single point with band energies, 2 runs (18 atoms): 12 s (24 k-points, bands at 5 k-points) and 27 s (50 k-points, bands at 4 k-points) on 4 vCPUs (AMD EPYC).", "Our DFT code, HSE06 single point with band energies (18 atoms, 36 k-points, bands at 1 k-point): 2.2 min on 32 vCPUs (AMD EPYC).", "Our DFT code, r²SCAN DFPT Γ-point phonons, permittivity and Born charges with their ground state (18 atoms, 30 k-points, further k-points of its own for the field's response): 7.4 min on 16 vCPUs (Intel Xeon).", "pydefect, finite-size charge corrections, 12 runs: 2 to 3 s each on 4 vCPUs (AMD EPYC), summing to 28 s.", "Its runs, timed or not, include those on the perfect crystal, and any on an element, but not those behind its hull of competing phases."]}}